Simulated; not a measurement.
{"formula": "NiRhPt6", "space_group": "P4/mmm", "property": "Bader charges", "method": {"name": "r²SCAN, with Bader's analysis of the density", "program": "our DFT code", "known_error": "In our tests on over 100 crystals, our DFT code's and VASP's mean charges of an element differed by 0.01 e in the median, and by about 0.3 e at most, in perchlorates, where our DFT code's match a calculation with all the electrons."}, "notes": ["A Bader charge is not an oxidation state: in a salt it's usually smaller, and in an alloy it also counts how the atoms share the space.", "Our own script averages the atoms' charges, and gives any maximum of the density on a bond between two like atoms of a non-metal or metalloid to those atoms.", "Electrons between the atoms, as in an electride, count as an atom's unless the density has a maximum there.", "The values leave out spin–orbit coupling.", "The remaining notes are on the crystal's structure and ground state.", "The magnetic orders were compared without spin–orbit coupling, which is strong on Rh, and can change which is lowest.", "r²SCAN can give a metal moments that are too large, or that the real one lacks, and can choose the wrong order."], "values": {"mean_charges_e": {"Ni": 0.53, "Rh": 0.32, "Pt": -0.14}, "mean_basin_volumes_Å3": {"Ni": 10.0, "Rh": 13.3, "Pt": 15.7}}, "structure": {"cell": {"a": 3.881, "c": 7.783}, "sites": [["Ni", "1a", 0, 0, 0], ["Rh", "1b", 0, 0, 0.5], ["Pt", "1c", 0.5, 0.5, 0], ["Pt", "1d", 0.5, 0.5, 0.5], ["Pt", "4i", 0, 0.5, 0.2457]], "relaxed_in": "r²SCAN", "starting_structure": "a calculated one from the Alexandria database"}, "ground_state": {"method": "r²SCAN", "program": "our DFT code", "energy_above_hull_meV_per_atom": 9, "magnetic_order": "ferromagnetic"}, "run_times": {"this_property": ["Our DFT code, r²SCAN single point with Bader charges (8 atoms, 800 k-points, spin-polarised): 1.9 min on 4 vCPUs (AMD EPYC)."]}}